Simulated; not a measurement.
{"material": "amorphous Si₃N₄", "defect": "interstitial B", "method": "These results are calculated by density functional theory, in the hybrid HSE06 unless a key names another functional. The film is modelled by 6 periodic cells, with no surface, which were chosen from 32 for a low energy, a wide gap and few dangling bonds. First learned NEP potentials quenched them from the melt at about 20 K/ps and a chosen density, with springs against gas molecules, and the learned PET-MAD-S 1.6 annealed those. r²SCAN then aged each by keeping whichever of over 100 local disturbances lowered it, and r²SCAN+rVV10 relaxed it to zero stress. Plain r²SCAN then relaxed its atoms once more. Each site is a random hollow of a cell. The film only relaxes about the defect, and isn't melted or annealed with it, so an impurity that was there during growth may be bonded otherwise. The search can move the defect by a bond or more, and to another place at each charge. Our plane-wave PAW DFT code relaxed each charge at fixed volume and spin, first in r²SCAN (500 eV) from distorted starts and from the neighbouring charges' structures, and then in HSE06 (450 eV) from the best of those, and at some sites also from the bond that two holes make in the cell with nothing added, at Γ. Spin–orbit coupling and zero-point motion are left out. Charged cells have Kumagai and Oba's correction, and vertical levels that of Gake et al., both in our own code, with the film's dielectric constants from perturbation theory in r²SCAN, at Γ in one to three of its cells. A carrier that is trapped away from the defect gets a point charge of its own, even in a neutral cell. Where such a neutral has one pair and no spin, the defect's point charge is shifted by the dipole of the ions' moves. With a distant carrier the correction is rough, and can be off by more than the error stated below.", "known_error": "In our tests, mostly on vacancies, H and main-group guests in oxides and nitrides, a site's thermodynamic level in HSE06 moved by 0.05 eV in VASP at the same structures (root mean square), by 0.2 in a cell four times as large, and by 0.2 with 60% more starts, which moved a mean of six sites by 0.1. Most hardly moved, and a few by 1 eV or more. Those starts moved HSE06's vertical levels by 0.4 eV, and formation energies in both HSE06 and r²SCAN by 0.2, apart from two sites in Si₃N₄. Where we compared them, HSE06's gaps of such cells lay from about 1.5 eV under measured ones (SiO₂ and AlN) to about 1 over (Nb₂O₅), so whether a level near an edge is in a real film's gap isn't settled.", "check_against_measurements": "We found no measured level of an identified defect in an amorphous nitride. In HSE06, eleven vertical levels in amorphous oxides were 0.9 eV from measured absorption, photoemission and detrapping energies (root mean square), which misses our bar of 0.6, though an absorption also has the attraction that these leave out. The error in a change was 1.2 eV, against 2.1 for predicting none. HSE06's thermodynamic levels in two silicate glasses failed against redox potentials in melts: under 80% of pairs were in order, and changes were worse than predicting none. A melt compensates each charge and these cells don't, and the errors follow the defect's charge, by about 1 eV for each unit.", "definitions": "A level is the Fermi level at which two relaxed charges are equal in energy, whatever barrier lies between them. A vertical level keeps the atoms of its first charge, and has no attraction between electron and hole. Each method's edges are its own highest filled and lowest empty levels of the same cell with nothing added. They can be tail states, and they and the film's own traps can lie on the miscoordinated atoms that a fast quench leaves. U is the level at which a charge gains an electron less that at which it loses one. It is given only at sites where every carrier is on or beside the defect, and the spin on the B changes in both steps with no bond between anions made or broken, so its mean needn't be the difference of the mean levels. A carrier counts as spread if under about half of it lies in a sphere of 15 atoms' volume. So small a cell can't hold a shallow, hydrogen-like state. A state with no unpaired electron is spin-restricted. Each method has its own state of each charge, which is the lowest that it found before any correction, except that one with a spread carrier has to be 0.7 eV lower to count, and one with a carrier trapped elsewhere 0.5 eV. Charges that weren't tried can be lower, as the film itself can trap further carriers. A bond is any contact within 0.45 Å of the covalent radii's sum that no third atom bridges at over 80°. But two cations, or two anions, that have two N or O neighbours in common count as bonded only if they share a filled orbital near the gap. Formation energies have the Fermi level at the method's own valence edge, and exchange atoms with α-rhombohedral B. They leave out what the glass itself gained, where undoing the defect shows a gain. If the B held all the change, its formal valence would be the charge. An atom's spin or share is that in its Voronoi cell. Where a state lists contacts between the film's cations, two that have an N or O neighbour in common appear only if they share a filled orbital near the gap. A real bond can be missing from that list.", "charges_tried": ["+3", "+2", "+1"], "site": "5 of 6", "place_angstrom": [0.26, 9.58, 8.96], "the_host_cells_atoms_by_number_of_bonds_in_r2scan": {"N": {"3": 62, "4": 2}, "Si": {"4": 46, "5": 2}}, "structure_before_relaxing_made_from_the_r2scan_host": {"lattice_angstrom": [[10.525, -0.231, 0.111], [-0.231, 10.888, -0.115], [0.111, -0.115, 10.634]], "positions_angstrom": {"N1": [6.14, 2.13, 5.63], "N2": [4.15, 8.65, 9.41], "N3": [0.0, 9.87, 6.11], "N4": [9.1, 1.1, 1.69], "N5": [2.66, 4.14, 2.03], "N6": [0.7, 3.73, 5.88], "N7": [0.6, 5.98, 2.21], "N8": [2.1, 9.37, 7.78], "N9": [10.3, 8.04, 4.06], "N10": [5.44, 8.87, 4.57], "N11": [0.12, 5.37, 7.87], "N12": [2.52, 6.54, 8.42], "N13": [10.25, 6.74, 10.46], "N14": [2.95, 8.1, 3.12], "N15": [2.86, 10.4, 5.28], "N16": [4.92, 2.4, 8.09], "N17": [0.61, 7.28, 6.35], "N18": [9.26, -0.08, 9.71], "N19": [9.66, 2.34, 9.97], "N20": [4.09, 3.38, 10.2], "N21": [3.01, 10.22, 1.38], "N22": [3.93, 6.18, 0.25], "N23": [1.98, 7.76, 0.43], "N24": [7.97, 9.68, 3.12], "N25": [8.22, 8.2, 5.68], "N26": [0.35, 0.19, 3.72], "N27": [6.12, 10.61, 1.55], "N28": [1.26, 1.12, 6.49], "N29": [5.15, 4.62, 6.05], "N30": [10.47, 2.83, 3.38], "N31": [7.03, 5.16, 3.85], "N32": [1.1, 1.26, 0.99], "N33": [8.49, 5.02, 9.68], "N34": [3.44, 2.35, 5.84], "N35": [2.41, 1.85, 3.49], "N36": [1.78, 5.57, 4.56], "N37": [8.13, 8.81, 0.47], "N38": [6.83, 9.54, 8.66], "N39": [6.42, 5.4, 0.99], "N40": [5.69, 7.95, 1.97], "N41": [5.95, 7.3, 7.39], "N42": [8.55, 3.98, 1.61], "N43": [3.24, 7.78, 5.89], "N44": [8.38, 3.35, 5.62], "N45": [6.32, 7.19, 10.03], "N46": [8.67, 6.76, 2.26], "N47": [4.72, 10.14, 7.23], "N48": [7.15, 2.58, 10.06], "N49": [4.84, 0.74, 3.73], "N50": [4.03, 1.66, 1.36], "N51": [7.44, 1.88, 3.26], "N52": [3.21, 0.65, 9.47], "N53": [7.64, 5.71, 6.67], "N54": [7.04, 10.66, 5.75], "N55": [5.97, 4.81, 8.76], "N56": [2.23, 3.36, 8.13], "N57": [9.67, 5.49, 4.77], "N58": [7.55, 1.21, 7.78], "N59": [4.93, 3.42, 3.47], "N60": [4.44, 6.27, 3.86], "N61": [1.66, 4.91, 10.36], "N62": [8.75, 7.65, 8.43], "N63": [0.15, 9.09, 1.59], "N64": [9.34, 1.27, 5.51], "Si65": [6.0, 5.54, 7.22], "Si66": [1.6, 10.38, 6.49], "Si67": [8.34, 9.19, 9.41], "Si68": [9.95, 9.41, 3.14], "Si69": [3.11, 4.68, 0.42], "Si70": [2.07, 8.8, 1.75], "Si71": [3.39, 1.04, 4.69], "Si72": [2.76, 0.76, 0.57], "Si73": [5.68, 3.25, 9.38], "Si74": [6.94, 5.61, 9.91], "Si75": [6.44, 10.62, 7.35], "Si76": [1.4, 4.75, 3.05], "Si77": [4.68, 0.23, 2.08], "Si78": [8.56, 3.54, 10.53], "Si79": [7.62, 5.35, 2.2], "Si80": [7.73, 0.42, 2.46], "Si81": [8.31, 1.43, 9.26], "Si82": [0.03, 0.45, 5.46], "Si83": [3.52, 10.02, 8.53], "Si84": [10.05, 1.04, 0.24], "Si85": [0.92, 6.4, 0.55], "Si86": [4.72, 7.88, 3.34], "Si87": [3.43, 2.38, 8.95], "Si88": [5.4, 6.75, 0.8], "Si89": [5.9, 2.08, 3.99], "Si90": [7.67, 7.37, 7.05], "Si91": [4.92, 2.91, 6.47], "Si92": [7.75, 1.63, 6.09], "Si93": [7.14, 9.31, 4.81], "Si94": [3.21, 7.25, 9.87], "Si95": [9.61, 6.15, 8.97], "Si96": [9.91, 2.84, 5.18], "Si97": [3.59, 2.8, 2.58], "Si98": [9.41, 7.81, 1.01], "Si99": [4.15, 9.3, 5.74], "Si100": [8.1, 4.95, 5.23], "Si101": [0.47, 5.53, 5.91], "Si102": [5.34, 4.91, 4.3], "Si103": [8.87, 2.61, 2.54], "Si104": [2.08, 7.7, 7.17], "Si105": [0.91, 1.52, 2.78], "Si106": [9.96, 6.51, 3.39], "Si107": [2.89, 6.87, 4.43], "Si108": [6.92, 9.07, 1.65], "Si109": [1.61, 4.97, 8.63], "Si110": [10.02, 8.13, 5.72], "Si111": [5.72, 8.21, 8.82], "Si112": [1.89, 2.71, 6.55], "B113": [0.26, 9.58, 8.96]}}, "gap_in_hse06_ev": 4.1, "gap_in_r2scan_ev": 3.12, "levels": [{"charges": "+3/+2", "above_valence_edge_in_hse06_ev": 0.19, "below_conduction_edge_in_hse06_ev": 3.92, "above_valence_edge_in_r2scan_ev": -0.54, "notes_on_hse06": ["Here a carrier lies mainly on the film's atoms beyond the defect's first neighbours at charge +2, in a trap that the film has anyway or that the defect made."]}, {"charges": "+2/+1", "above_valence_edge_in_hse06_ev": -0.07, "below_conduction_edge_in_hse06_ev": 4.18, "above_valence_edge_in_r2scan_ev": -0.49, "notes_on_hse06": ["Here it lies below the valence edge, so charge +2 is at best metastable.", "Here a carrier lies mainly on the film's atoms beyond the defect's first neighbours at charge +2, in a trap that the film has anyway or that the defect made."]}, {"charges": "+3/+1", "above_valence_edge_in_hse06_ev": 0.06, "below_conduction_edge_in_hse06_ev": 4.05, "above_valence_edge_in_r2scan_ev": -0.52}], "states_in_hse06": [{"charge": "+3", "unpaired_electrons": 0, "lowest_of_the_charges_tried_at_fermi_levels": "below 0.06 eV", "formation_energy_in_r2scan_ev": 1.35, "correction_included_in_hse06_ev": 2.0, "bonds_of_the_added_B": "N at 1.44, N at 1.60, N at 1.64 Å", "other_minima": [{"uncorrected_energy_over_this_in_hse06_ev": -0.11, "unpaired_electrons": 0, "carriers": "some trapped elsewhere in the film"}, {"uncorrected_energy_over_this_in_hse06_ev": 0.29, "unpaired_electrons": 0}, {"uncorrected_energy_over_this_in_hse06_ev": 0.9, "unpaired_electrons": 2, "carriers": "some trapped elsewhere in the film"}], "unpaired_electrons_tried_in_either_method": [0, 2], "starts": {"HSE06": 4, "r²SCAN": 26}, "largest_force_ev_per_angstrom": 0.028, "relaxed_positions_of_atoms_that_moved_over_0.15_angstrom": {"N3": [-0.12, 9.91, 6.42], "N4": [9.0, 1.01, 1.49], "N18": [9.99, -0.41, 9.21], "N19": [9.47, 2.22, 9.87], "N28": [1.09, 0.97, 6.97], "N30": [10.31, 2.62, 3.38], "N34": [3.3, 2.23, 5.93], "N37": [8.25, 8.93, 0.39], "N48": [7.02, 2.79, 10.07], "N64": [9.38, 1.28, 5.71], "Si67": [8.51, 9.07, 9.27], "Si73": [5.55, 3.41, 9.37], "Si76": [1.65, 5.01, 3.07], "Si81": [7.99, 1.85, 9.12], "Si84": [10.07, 0.96, 0.11], "Si112": [1.8, 2.68, 6.69], "B113": [-0.16, 10.89, 7.69]}}, {"charge": "+2", "unpaired_electrons": 1, "carriers": "some trapped elsewhere in the film", "formation_energy_in_r2scan_ev": 0.81, "correction_included_in_hse06_ev": 0.89, "bonds_of_the_added_B": "N at 1.40, N at 1.56, Si at 1.97 Å", "atoms_with_most_spin": [{"atom": "N54", "spin": 0.69, "from_the_added_atom_angstrom": 5.0, "bonds": "Si at 1.72, Si at 1.76, Si at 2.03 Å"}], "other_minima": [{"uncorrected_energy_over_this_in_hse06_ev": 0.95, "unpaired_electrons": 1}], "unpaired_electrons_tried_in_either_method": [1], "starts": {"HSE06": 2, "r²SCAN": 30}, "largest_force_ev_per_angstrom": 0.043, "relaxed_positions_of_atoms_that_moved_over_0.15_angstrom": {"N7": [0.55, 6.01, 2.07], "N11": [0.23, 5.19, 7.78], "N13": [10.15, 6.93, 10.22], "N18": [9.23, 0.15, 9.83], "N19": [9.69, 2.48, 10.04], "N37": [8.07, 8.95, 0.62], "N53": [7.57, 5.64, 6.56], "N62": [8.95, 7.18, 8.15], "Si67": [8.41, 9.48, 9.66], "Si84": [10.06, 1.19, 0.31], "Si85": [0.89, 6.5, 0.42], "Si95": [9.61, 5.73, 8.8], "B113": [-1.01, 8.15, 9.08]}}, {"charge": "+1", "unpaired_electrons": 0, "carriers": "on or beside the defect", "lowest_of_the_charges_tried_at_fermi_levels": "above 0.06 eV", "formation_energy_in_r2scan_ev": 0.32, "correction_included_in_hse06_ev": 0.29, "bonds_of_the_added_B": "N at 1.40, N at 1.57, Si at 1.97 Å", "unpaired_electrons_tried_in_either_method": [0, 2], "starts": {"HSE06": 1, "r²SCAN": 41}, "largest_force_ev_per_angstrom": 0.038, "relaxed_positions_of_atoms_that_moved_over_0.15_angstrom": {"N7": [0.54, 6.01, 2.06], "N11": [0.22, 5.18, 7.8], "N13": [10.14, 6.92, 10.22], "N18": [9.22, 0.16, 9.84], "N19": [9.67, 2.49, 10.05], "N36": [1.73, 5.59, 4.42], "N37": [8.06, 8.94, 0.62], "N53": [7.56, 5.59, 6.58], "N62": [8.94, 7.16, 8.16], "Si67": [8.4, 9.48, 9.65], "Si78": [8.49, 3.53, 10.68], "Si84": [10.05, 1.2, 0.32], "Si85": [0.89, 6.5, 0.42], "Si90": [7.68, 7.24, 6.93], "Si95": [9.6, 5.72, 8.81], "B113": [-1.02, 8.15, 9.08]}}]}